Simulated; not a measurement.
{"reaction": "[TiF₄(H₂O)₂] + e⁻ ⇌ [TiF₄(H₂O)₂]⁻", "what": "Reduction of Ti(IV) with 4 × fluoride, at a net charge of 0, to Ti(III), with no proton", "ligand": {"name": "fluoride", "as_a_neutral_molecule": "HF", "SMILES_without_its_movable_protons,_and_with_its_donors_numbered": "[F-:1]"}, "about": "An equilibrium in water at 25 °C and infinite dilution, of the sort that decides what wet etches, cleans and polishes dissolve and keep in solution. A complex here has one central atom, and is given in its lowest form found, with whatever number of bound waters that has. Ions and ligands are crossed to fill series, so many of these species would really precipitate, polymerise or react further, or form too slowly to be seen, and none of that is considered.", "series": ["Reduction of M(IV) with 4 × fluoride, at a net charge of 0, to M(III), with no proton", "Reduction of Ti(IV) with 4 × L, at a net charge of 0, to Ti(III), with no proton", "Reduction of Ti(IV) with n × fluoride, at a net charge of 0, to Ti(III), with no proton", "Reduction of Ti(IV) with 4 × fluoride, at a net charge of q, to Ti(III), with no proton"], "method": {"solvent": "There are two models of the water, both inside a continuum. The fuller one gives each solute 12 explicit outer waters, beyond any that are bound to its centre. The other has no outer waters. The continuum has no hydrogen bonds, and hydrates small or highly charged ions too weakly, so without outer waters a reaction that neutralises charge is often too favourable by many powers of ten.", "structures": "The learned potential OrbMol-v2, with a cheap continuum and corrections from DFT, searched the number of bound waters, the donors, the protons' places, the shape and the conformation. The lowest forms were then relaxed in B3LYP-D4 by PySCF, in C-PCM water with SMD's radii, with def2-SVP on H to F, def2-TZVP on heavier atoms (less the main groups' f functions), and diffuse functions on N, chalcogens and halogens. They were ranked by their free energy in ωB97M-V, the main method, less 8 kJ/mol for each bound water, which is our estimate of its gain from outer waters. The lowest was given outer waters, as were any close second and any likely form with one or two more bound waters, which may last only among outer ones. The lowest of those was then taken, by that method and the potential's vibrations, or by DFT's own where those were in doubt. It's used in every method. The model with no outer waters uses the form from which that cluster was begun, which needn't be its own lowest. Except under its clusters, a species is described below as it is with no outer waters.", "outer_waters": "The learned potential searched about 250 arrangements of the outer waters on that form, and B3LYP-D4 relaxed the whole of the likeliest cluster in which the solute keeps its protons and ligands. Its vibrations are from one-sided differences of DFT's forces, less the potential's estimate of their anharmonic error. A solute X has the chemical potential of X(H₂O)₁₂, less that of (H₂O)₁₂ at a twelfth of the liquid's concentration. One minimum so stands for the liquid's many arrangements. Bound waters may come off as it relaxes, which leaves more than 12 outer ones, and those further ones are subtracted at water's own chemical potential. The solute's conformation isn't searched again among the waters, so it may keep an inner hydrogen bond that they would really open. A free ligand, or an ion with only water's ligands, usually has the mean of two or three independent searches. Any CCSD(T) value with outer waters is ωB97M-V's, plus what CCSD(T) changes in the reaction without them, in which each proton is for this counted as H₃O⁺ less H₂O. There is none if a species has another form among the waters.", "free_energies": "All methods share the terms for nuclear motion: a rigid rotor with B3LYP-D4's unscaled harmonic vibrations, from differences of its forces, with Grimme's free-rotor entropy for modes under about 100 cm⁻¹. Small imaginary wavenumbers, which waters' nearly free turns often give, count as real. The terms include the spin's multiplicity and the symmetry number, which for a complex and its clusters is that of its donors on the nearest ideal polyhedron, halved if it's chiral and its ligand isn't. A linear complex has the whole molecule's, if that is larger. Other forms, conformers and orbital degeneracy aren't counted. Solutes are at 1 mol/L, and water is the pure liquid.", "stand_ins": "So it searched again, with a closed-shell element standing in for the centre, for the outer waters of [TiF₄(H₂O)₂], and for the forms and outer waters of [TiF₄(H₂O)₂]⁻. DFT relaxed both results with the real element, and the second was taken if it was clearly lower or a new form.", "energies": "Final energies are single points by PySCF, in the def2-TZVPD basis with density fitting, in SMD's continuum of water at 25 °C, with SMD18's radii for Br and I and at least 2 Å for each metal. Elements past Kr have def2's scalar-relativistic core potentials, and there is no other relativity, no spin–orbit coupling and no counterpoise correction. The second continuum is C-PCM, with 1.2 times the van der Waals radii (1.32 Å for H, and at least 2.4 Å for metals) and no surface tensions. The values in a vacuum are on the same structures. There most ions with two or more negative charges don't bind their last electrons, which only the basis holds in. Open shells are unrestricted. Several fillings of the centre's open shell were tried where its levels lie close.", "water": "With outer waters, a water molecule's chemical potential is the step from (H₂O)₁₂ to (H₂O)₁₃, by the means of about 16 searches of each. Without them, it's that of one molecule in the continuum, at 55.34 mol/L.", "protons": "With outer waters, the proton's chemical potential is calculated, as the step from (H₂O)₁₂ to H⁺(H₂O)₁₂. Without them it isn't calculated: its hydration free energy is −1112.5 kJ/mol, which Tissandier and colleagues derived from measurements (as given by Kelly, Cramer and Truhlar, J. Phys. Chem. B 111, 408).", "electrons": "The electron is at the standard hydrogen electrode, with H₂ gas at 1 bar calculated in the same method.", "properties": "Charges, spins and Wiberg's bond orders are of ωB97M-V's orbitals in SMD, in intrinsic atomic orbitals that are built on the free atoms' Hartree–Fock orbitals. The frontier levels are that calculation's too, where the lowest empty one is often a diffuse state, and the dipole is about the centre of mass.", "tests": "Of 464 species that were searched again with twice the starts, 13 came out over 14 kJ/mol lower with outer waters, which is 2.5 powers of ten in a constant, and 13 as much higher. The largest fall was 25 kJ/mol. Of 925 searches of outer waters on ions that had several, 1 ended over 25 kJ/mol above their middle one, or the lower of two. Such a stray is left out, but wouldn't be noticed in a complex with a ligand, which nearly always has only one. In 189 reactions with no outer waters, ωB97M-V/def2-QZVPPD was 2.9 kJ/mol from the main method on average (4.2% of their free energies' mean size). In 189 reactions with no outer waters, ωB97M-V by Psi4 was 0.9 kJ/mol from the main method on average (1.3% of their free energies' mean size).", "runs": "The runs below include those on rival forms, whose warnings needn't apply to the forms that are used."}, "results": [{"model": "with 12 outer waters", "equation": "[TiF₄(H₂O)₂] + e⁻ ⇌ [TiF₄(H₂O)₂]⁻", "known_error": "Against 76 potentials that were measured, or follow from measured constants, ωB97M-V's values with 12 outer waters were 0.20 V off on average (34% of their mean size), with a mean error of +0.12. The other methods' average misses were: PBE0-D3(BJ) 0.19, r²SCAN-D4 0.31, CCSD(T) 0.08 (on 12). Between like-charged cases that differ only in the ion or the ligand, the 104 changes were off by 35% of their measured mean size, and 96% of the 83 of 0.2 V or more had the right sign. Within one oxidation state, the 46 changes were off by 14% of their measured mean size, and 100% of the 35 of 0.2 V or more had the right sign. The check of ωB97M-V, whose marks were 0.3 V, 50% and 85%, was passed. For the 5 with this case's charges, the mean error was +0.05, with a standard deviation of 0.33. Too few have this ion or this ligand to give an error for those.", "scatter": "Independent searches of one solute's outer waters scatter by about 6 kJ/mol, which here is a standard deviation of about 0.08 in the value.", "standard potential against the hydrogen electrode, in V": {"ωB97M-V": 0.04, "PBE0-D3(BJ)": -0.15, "r²SCAN-D4": -0.62}, "agreement": "The 3 methods differ in sign, and span 0.66. They share the structures and the model of the water, whose errors aren't in that spread."}, {"model": "with no outer waters", "equation": "[TiF₄(H₂O)₂] + e⁻ ⇌ [TiF₄(H₂O)₂]⁻", "known_error": "Against 76 potentials that were measured, or follow from measured constants, ωB97M-V's values with no outer waters were 0.47 V off on average (83% of their mean size), with a mean error of +0.43. The other methods' average misses were: PBE0-D3(BJ) 0.36, r²SCAN-D4 0.27, LC-ωPBE-D3(BJ) 0.44, CCSD(T) 0.29 (on 12). Between like-charged cases that differ only in the ion or the ligand, the 104 changes were off by 29% of their measured mean size, and 99% of the 83 of 0.2 V or more had the right sign. Within one oxidation state, the 46 changes were off by 18% of their measured mean size, and 100% of the 35 of 0.2 V or more had the right sign. The check of ωB97M-V, whose marks were 0.3 V, 50% and 85%, was missed. For the 5 with this case's charges, the mean error was +0.32, with a standard deviation of 0.23. Too few have this ion or this ligand to give an error for those.", "standard potential against the hydrogen electrode, in V": {"ωB97M-V": -0.33, "PBE0-D3(BJ)": -0.66, "r²SCAN-D4": -1.17, "LC-ωPBE-D3(BJ)": -0.42}, "agreement": "The 4 methods agree in sign, and span 0.84, or 255% of ωB97M-V's value. They share the structures and the model of the water, whose errors aren't in that spread.", "in_another_continuum": {"ωB97M-V in C-PCM": -0.31}}], "free_energy's_parts_kJ_per_mol, with H₂ as the reductant": {"ωB97M-V energy in a vacuum": 1434.1, "ωB97M-V SMD solvation": -260.3, "the protons' cited hydration": -1112.5, "B3LYP-D4 nuclear motion, with spin and symmetry": -29.3, "total with no outer waters": 32.0, "ωB97M-V change to the model with outer waters": -35.9, "total with 12 outer waters": -3.9}, "species": [{"species": "[TiF₄(H₂O)₂]", "spin": "singlet", "coordination_number": 6, "shape": "octahedral", "opposite_each_other": ["F and F", "F and H₂O", "F and H₂O"], "bonds_to_the_centre": [{"donor": "F", "B3LYP-D4_lengths_Å": [1.796, 1.796, 1.825, 1.825], "ωB97M-V_bond_orders": [0.83, 0.83, 0.74, 0.74]}, {"donor": "H₂O", "B3LYP-D4_lengths_Å": [2.182, 2.183], "ωB97M-V_bond_orders": [0.29, 0.29]}], "ωB97M-V_charges_e": {"Ti": 1.67, "F, on average": -0.51, "H₂O, on average": 0.18}, "most_positive_proton": {"on": "O", "ωB97M-V_charge_e": 0.441, "B3LYP-D4_bond_length_Å": 0.972}, "ωB97M-V_levels_eV": {"highest filled": -12.472, "lowest empty": -0.267}, "ωB97M-V_dipole_D": 11.75, "ωB97M-V_SMD_solvation_energy_kJ_per_mol": -114.4, "B3LYP-D4_zero_point_energy_kJ_per_mol": 151.1, "symmetry_number": 2, "searched": {"relaxations by the learned potential": 352, "constitutions ranked by DFT": 13, "forms that DFT began to relax": 6}, "B3LYP-D4_harmonic_wavenumbers_cm⁻¹": "116 122 128 154 169 202 209 209 229 233 240 265 295 355 384 576 578 590 626 652 654 1567 1577 3742 3745 3818 3819", "B3LYP-D4_atoms_Å": "Ti 0.000 0.000 0.000; F 0.045 1.595 0.884; F 1.769 -0.164 -0.267; F -0.534 -1.227 -1.241; F -0.112 -1.062 1.443; O -0.098 1.329 -1.728; O -2.153 0.327 0.159; H -0.368 2.251 -1.584; H -0.571 1.023 -2.520; H -2.470 1.219 0.380; H -2.724 0.000 -0.556", "its_clusters_with_outer_waters": [{"hydrogen_bonds_given_to_the_outer_waters": 4, "hydrogen_bonds_taken_from_them": 1, "ωB97M-V_charge_on_them_e": 0.32, "B3LYP-D4_bonds_to_the_centre_Å": {"F": [1.815, 1.818, 1.833, 1.836], "H₂O": [2.102, 2.147]}, "ωB97M-V_chemical_potential_less_that_with_no_outer_waters_kJ_per_mol": 0.1}], "the_first_cluster's_B3LYP-D4_atoms_Å": "Ti 0.000 0.000 0.000; F 0.523 1.240 1.244; F 1.543 0.066 -0.959; F -0.927 -0.940 -1.276; F 0.471 -1.441 0.998; O -0.680 1.727 -1.079; O -1.860 0.087 0.974; H -0.989 2.493 -0.515; H -1.410 1.563 -1.747; H -1.969 0.823 1.645; H -2.678 0.145 0.402; O 0.722 4.494 1.846; H 1.503 4.190 1.308; H 0.870 5.437 2.017; O -1.481 3.763 0.455; H -1.913 4.508 0.010; H -0.686 4.136 0.920; O -2.319 2.178 2.542; H -1.595 2.406 3.177; H -2.200 2.825 1.809; O -2.713 1.236 -2.712; H -3.127 2.032 -3.078; H -3.328 0.922 -2.005; O -5.743 -1.557 0.123; H -5.603 -1.504 1.100; H -6.676 -1.283 -0.026; O -0.129 2.952 3.995; H 0.243 3.536 3.292; H -0.288 3.535 4.752; O -4.077 0.432 -0.484; H -4.487 1.214 -0.080; H -4.728 -0.313 -0.325; O -4.885 1.447 3.146; H -3.967 1.756 2.945; H -5.457 1.943 2.541; O -5.117 -1.257 2.781; H -5.762 -1.568 3.434; H -5.049 -0.280 2.929; O 2.739 3.563 0.310; H 3.470 4.185 0.176; H 2.355 3.414 -0.591; O 1.563 3.059 -2.120; H 0.758 2.565 -1.845; H 1.228 3.868 -2.535; O -8.373 -0.770 -0.418; H -8.393 0.123 -0.796; H -8.929 -0.707 0.375"}, {"species": "[TiF₄(H₂O)₂]⁻", "spin": "doublet", "spins_tried": ["doublet"], "ωB97M-V_⟨S²⟩": 0.751, "coordination_number": 6, "shape": "octahedral", "opposite_each_other": ["F and F", "F and H₂O", "F and H₂O"], "bonds_to_the_centre": [{"donor": "F", "B3LYP-D4_lengths_Å": [1.896, 1.897, 1.946, 1.946], "ωB97M-V_bond_orders": [0.59, 0.59, 0.53, 0.53]}, {"donor": "H₂O", "B3LYP-D4_lengths_Å": [2.298, 2.299], "ωB97M-V_bond_orders": [0.21, 0.21]}], "ωB97M-V_charges_e": {"Ti": 1.44, "F, on average": -0.67, "H₂O, on average": 0.11}, "ωB97M-V_spin_on_the_centre": 0.94, "most_positive_proton": {"on": "O", "ωB97M-V_charge_e": 0.427, "B3LYP-D4_bond_length_Å": 0.971}, "ωB97M-V_levels_eV": {"highest filled": -7.093, "lowest empty": 0.691}, "ωB97M-V_dipole_D": 14.49, "ωB97M-V_SMD_solvation_energy_kJ_per_mol": -374.7, "B3LYP-D4_zero_point_energy_kJ_per_mol": 144.4, "symmetry_number": 2, "searched": {"relaxations by the learned potential": 352, "constitutions ranked by DFT": 11, "forms that DFT began to relax": 16}, "other_forms": [{"form": "[TiF₄(H₂O)]⁻", "spin": "doublet", "shape": "trigonal bipyramidal", "donors": {"F": 4, "H₂O": 1}, "free_energy_above_it_with_no_outer_waters_kJ_per_mol": {"ωB97M-V": 13.4, "PBE0-D3(BJ)": 6.2, "r²SCAN-D4": 12.0, "LC-ωPBE-D3(BJ)": 7.5}}], "B3LYP-D4_harmonic_wavenumbers_cm⁻¹": "63i 42i 97 108 130 147 160 165 188 208 212 245 283 371 384 470 477 489 504 518 549 1570 1575 3760 3761 3834 3834", "B3LYP-D4_atoms_Å": "Ti 0.000 0.000 0.000; F -0.230 0.133 1.878; F 0.868 0.006 -1.686; F -1.508 1.118 -0.509; F -0.992 -1.655 -0.252; O 1.825 -1.259 0.601; O 1.236 1.913 0.307; H 2.584 -1.157 0.005; H 2.038 1.958 -0.238; H 2.172 -1.063 1.486; H 1.543 2.042 1.219", "its_clusters_with_outer_waters": [{"hydrogen_bonds_given_to_the_outer_waters": 4, "hydrogen_bonds_taken_from_them": 6, "ωB97M-V_charge_on_them_e": -0.07, "B3LYP-D4_bonds_to_the_centre_Å": {"F": [1.903, 1.936, 1.979, 1.984], "H₂O": [2.153, 2.244]}, "ωB97M-V_chemical_potential_less_that_with_no_outer_waters_kJ_per_mol": -42.8}], "the_first_cluster's_B3LYP-D4_atoms_Å": "Ti 0.000 0.000 0.000; F 0.115 0.581 1.843; F 0.091 -0.394 -1.859; F -1.688 0.999 -0.259; F -0.939 -1.695 0.427; O 1.852 -1.082 0.181; O 1.175 1.871 -0.392; H 2.670 -0.675 -0.204; H 1.596 1.881 -1.287; H 2.103 -1.572 1.002; H 1.939 1.956 0.227; O 3.446 1.891 1.198; H 3.205 1.349 1.995; H 3.877 2.691 1.532; O -1.723 2.490 -2.436; H -1.574 3.400 -2.139; H -1.711 1.945 -1.607; O 2.337 -2.346 2.530; H 1.392 -2.611 2.704; H 2.861 -3.161 2.555; O 3.971 0.202 -0.940; H 3.501 0.654 -1.670; H 3.975 0.864 -0.214; O 0.080 -3.971 -0.756; H 0.966 -3.768 -1.129; H -0.238 -3.132 -0.364; O 0.185 1.776 -4.270; H -0.509 2.044 -3.615; H 0.144 2.443 -4.971; O 2.452 0.380 3.223; H 2.617 -0.578 3.099; H 1.567 0.498 2.817; O -1.042 -0.413 4.098; H -0.472 -0.147 4.836; H -0.660 0.037 3.313; O -0.307 -2.795 2.817; H -0.580 -2.062 3.413; H -0.572 -2.467 1.927; O 2.465 1.766 -2.818; H 2.950 2.581 -3.018; H 1.674 1.772 -3.421; O 2.017 -1.326 -3.438; H 1.295 -0.956 -2.879; H 2.669 -0.610 -3.482; O 2.634 -3.518 -1.903; H 3.195 -3.213 -1.174; H 2.492 -2.713 -2.460"}], "run_times": ["a search by a learned potential (OrbMol-v2, with a cheap continuum), with single points by B3LYP-D4 in C-PCM water in PySCF, 2 runs (3 to 14 atoms): 18 to 141 s each on 8 vCPUs (AMD EPYC).", "relaxation of the likeliest forms by B3LYP-D4 in C-PCM water, in PySCF, 3 runs (11 to 14 atoms): 136 to 609 s each on 8 vCPUs (AMD EPYC).", "a search by a learned potential (OrbMol-v2, with a cheap continuum), with single points and forces by B3LYP-D4 in C-PCM water in PySCF, 2 runs (14 atoms): 141 to 157 s each on 8 vCPUs (AMD EPYC).", "relaxation of the likeliest forms by B3LYP-D4 in C-PCM water, in PySCF (3 atoms): 17 s on 4 vCPUs (AMD EPYC).", "vibrations by B3LYP-D4 in C-PCM water, in PySCF, 4 runs (2 to 11 atoms): 5 to 236 s each on 4 vCPUs (AMD EPYC).", "def2-TZVPD single points in PySCF, in four functionals in SMD water, and in ωB97M-V also in C-PCM and a vacuum, 9 runs (2 to 11 atoms): 5 to 335 s each on 4 vCPUs (AMD EPYC).", "a search for forms with more bound waters by a learned potential (OrbMol-v2, with a cheap continuum), with single points by B3LYP-D4 in C-PCM water in PySCF (14 atoms): 31 s on 8 vCPUs (AMD EPYC).", "a search of outer waters by a learned potential (OrbMol-v2, with a cheap continuum), 2 runs (47 atoms): 737 to 806 s each on 32 vCPUs (AMD EPYC).", "relaxation with outer waters by B3LYP-D4 in C-PCM water, in PySCF, 4 runs (47 atoms): 736 to 1,199 s each on 16 vCPUs (AMD EPYC).", "a search of outer waters by a learned potential (OrbMol-v2, with a cheap continuum), with a closed-shell stand-in for the centre, 2 runs (47 atoms): 735 to 1,200 s each on 32 vCPUs (AMD EPYC, Intel Xeon).", "vibrations with outer waters by B3LYP-D4 in C-PCM water, in PySCF, 4 runs (47 atoms): 1,232 to 1,897 s each on 32 vCPUs (AMD EPYC, Intel Xeon).", "def2-TZVPD single points in PySCF, in three functionals in SMD water, 2 runs (47 atoms): 922 to 1,042 s each on 16 vCPUs (AMD EPYC).", "a search by a learned potential (OrbMol-v2, with a cheap continuum and a closed-shell stand-in for the centre), with single points and forces by B3LYP-D4 in C-PCM water in PySCF (11 atoms): 173 s on 8 vCPUs (AMD EPYC).", "vibrations by B3LYP-D4 in C-PCM water, in PySCF (11 atoms): 136 s on 16 vCPUs (Intel Xeon).", "relaxation by B3LYP-D4 in C-PCM water, in PySCF (2 atoms): 17 s on 4 vCPUs (AMD EPYC)."]}